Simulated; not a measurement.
{"formula": "Mg2HgTe3", "space_group": "Cc", "property": "Pockels effect", "method": {"name": "r²SCAN perturbation theory for χ⁽²⁾, the Raman tensors and the Born charges, and r²SCAN+rVV10 finite displacements for the vibrations at Γ, in a clamped cell at 0 K and at low optical frequency", "program": "The DFT code, with our own scripts for combining those by Veithen, Gonze and Ghosez's formula", "known_error": "In our tests on ten bulk crystals with gaps over 1.5 eV in r²SCAN, a main entry was typically 16% from the measured one and 0.6 to 1.3 times it, but three or four times off against films of AlN and GaN, and other entries were rougher."}, "notes": ["r is in Voigt's notation, with x along a, y along b and z normal to both. Symmetry gives the entries that aren't listed, and all change sign in the inverted crystal.", "Each largest value is over all polarisations of the light and directions of the field. The field's sense, which isn't given, is the one that makes r positive, and its parts' signs follow that.", "A field E changes the refractive index n by −n³rE/2.", "The electrons' and the ions' parts are given for the six largest entries only.", "The tests that give the known error had no compound of Hg.", "The values leave out spin–orbit coupling.", "The remaining notes are on the crystal's structure and ground state.", "The gap in r²SCAN+rVV10 is typically 20 to 30% too narrow, by our tests.", "With spin–orbit coupling a gap in r²SCAN+rVV10 is usually too narrow, so it needn't be nearer the real one than the gap without."], "values": {"largest_r_pm_per_V": 9.71, "largest_n3r_pm_per_V": 169, "largest_n3r_over_the_permittivity_along_the_field_pm_per_V": 15.3, "of_the_largest_r": {"light_polarised": "at θ = 6° from z and φ = 0° from x", "field": "at θ = 11° from z and φ = 180° from x", "electrons_part_pm_per_V": 5.69, "ions_part_pm_per_V": 4.02, "clamped_permittivity_along_the_field": 11.1, "vibrations_that_give_most": [{"frequency_cm-1": 34, "part_pm_per_V": 3.52, "kinetic_energy": "52% on Te and 39% on Hg"}, {"frequency_cm-1": 25, "part_pm_per_V": 0.7, "kinetic_energy": "60% on Hg and 37% on Te"}]}, "r_pm_per_V": {"r33": 9.57, "r21": 6.02, "r62": 5.42, "r11": -5.03, "r23": -4.31, "r51": -4.0, "r42": -3.86, "r13": -3.08, "r31": -0.99, "r53": 0.46}, "electrons_parts_pm_per_V": {"r33": 5.78, "r21": 3.73, "r62": 3.7, "r11": -3.57, "r23": -2.68, "r51": -2.45}, "ions_parts_pm_per_V": {"r33": 3.79, "r21": 2.29, "r62": 1.72, "r11": -1.46, "r23": -1.63, "r51": -1.55}, "refractive_indices_for_light_polarised": {"along b": 2.55, "at θ = 87° from z and φ = 0° from x": 2.558, "at θ = 3° from z and φ = 180° from x": 2.593}}, "structure": {"cell": {"a": 7.917, "b": 13.709, "c": 7.936, "beta": 109.59}, "sites": [["Mg", "4a", 0, 0.0827, 0], ["Mg", "4a", 0.0044, 0.2496, 0.5006], ["Hg", "4a", 0.0025, 0.4159, 0.9991], ["Te", "4a", 0.3739, 0.0854, 0.1207], ["Te", "4a", 0.3771, 0.253, 0.6286], ["Te", "4a", 0.3832, 0.4161, 0.128]], "relaxed_in": "r²SCAN+rVV10", "starting_structure": "a calculated one from the Alexandria database"}, "ground_state": {"method": "r²SCAN+rVV10", "program": "dft", "energy_above_hull_meV_per_atom": 12, "magnetic_order": "none"}, "notes_on_the_results": {"notes": ["The electrons' response keeps r²SCAN's own gap, which is about 1.7 eV on its k-mesh, though a mesh can miss the band edges. The cell is clamped, as above its acoustic resonances, so the part that a piezoelectric strain adds is left out.", "The product n³r is largest for about the same light and field as r.", "The ratio of n³r to the clamped permittivity along the field is largest for about the same light and field as r."]}, "run_times": {"this_property": ["r²SCAN DFPT Raman tensors and χ⁽²⁾ with their ground state (12 atoms, 3×3×3 k-mesh, 6×6×6 k-mesh for the density and further k-points of its own for the field's response): 36 min on 16 vCPUs (Intel Xeon).", "r²SCAN+rVV10 finite-difference Γ-point phonons with their ground state (12 atoms, 36 k-points): 3.0 min on 16 vCPUs (AMD EPYC).", "r²SCAN DFPT permittivity and Born charges with their ground state (12 atoms, 36 k-points, 6×6×6 k-mesh for the density and further k-points of its own for the field's response): 8 s on one H100 GPU.", "Together these used 11 vCPU-hours and 8 s of an H100."]}}